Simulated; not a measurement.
{"formula": "La3Co2Ge4", "space_group": "C2/m", "property": "orbital make-up of the electronic states", "method": {"name": "r²SCAN, with Löwdin's projections of the states", "program": "our DFT code", "known_error": "In our tests on 61 crystals, our DFT code and VASP agreed within 0.05 eV on a centre and 1 point on a share nine times in ten, but another choice of orbitals often changes a share by 10 to 60% of itself, and typically moves a centre by 0.1 eV, or by 0.3 for an early metal's d and 0.7 for a metal's p."}, "notes": ["Our DFT code projects the states on free atoms' orbitals, made orthogonal by Löwdin's method, and our own script averages over energy, so counts and shares are approximate.", "A shell's centre is the mean energy of the middle 80% of its filled states, over all its element's atoms, and its marks are the means around their 10% and 90% points. Its count includes its share of the bonds, so a formally empty shell has one too.", "Energies are from the Fermi level, and states are counted down to −12 eV, or −17 for La 5d, Ge 4s and Ge 4p. A shell may have gaps between its marks, so its centre is a mean and needn't be a level. Weight in a distant band can pull a mark far out, and the centre too.", "Densities of states are of both spins, and are converged to about 5%, except beside narrow peaks and in dips. Those at the Fermi level are averaged over about 0.1 eV, so beside a steep edge they take in its tail.", "The rest of the states lies in shells that aren't named, such as most elements' outer s, or in no orbital, as between the atoms. Most metals' empty p shells aren't projected on, so their neighbours' counts and shares take in part of that weight.", "The d shell of La is wide enough to take in part of the neighbours' states, so its weight in the filled states and at the Fermi level can be too high.", "The f shell of La is empty in the free atom, so its count is mixed in from other states, and its weight in the filled states and at the Fermi level depends much on the projection.", "The remaining notes are on the crystal's structure and ground state.", "r²SCAN puts the magnetic metals Cr, Fe and Co too low in energy beside many of their compounds, so one that has been made can seem unstable, most of all where that element is among its competing phases.", "r²SCAN can give a metal moments that are too large, or that the real one lacks, and can choose the wrong order."], "caution": "The crystal's structure or ground state is in some doubt; see the notes after the results.", "structure": {"cell": {"a": 11.51, "b": 4.247, "c": 8.381, "beta": 108.71}, "sites": [["La", "2a", 0, 0, 0], ["La", "4i", 0.3855, 0, 0.3177], ["Co", "4i", 0.302, 0, 0.6392], ["Ge", "4i", 0.1169, 0, 0.3946], ["Ge", "4i", 0.2844, 0, 0.9208]], "relaxed_in": "r²SCAN", "starting_structure": "a calculated one from the Alexandria database"}, "values": {"filled_shells": {"La 5d": {"electrons_per_atom": 2.2, "centre_eV": -2.43, "lower_mark_eV": -7.9, "upper_mark_eV": -0.4}, "La 4f": {"electrons_per_atom": 0.2, "centre_eV": -1.6, "lower_mark_eV": -5.0, "upper_mark_eV": -0.2}, "Co 3d": {"electrons_per_atom": 7.8, "centre_eV": -2.08, "lower_mark_eV": -3.5, "upper_mark_eV": -0.6}, "Ge 4s": {"electrons_per_atom": 1.4, "centre_eV": -8.57, "lower_mark_eV": -9.8, "upper_mark_eV": -5.2}, "Ge 4p": {"electrons_per_atom": 2.9, "centre_eV": -2.6, "lower_mark_eV": -5.1, "upper_mark_eV": -0.9}}, "states_at_the_fermi_level_per_eV_per_atom": 0.52, "mean_states_per_eV_per_atom_in_ranges_from_the_fermi_level": {"−1.5 to 0 eV": 0.81, "−0.3 to 0 eV": 0.57, "0 to 0.3 eV": 0.49, "0 to 1.5 eV": 0.62}, "shares_at_the_fermi_level_percent": {"La 5d": 37, "Co 3d": 32, "Ge 4p": 19, "La 4f": 5, "Ge 4s": 2, "the rest": 5}, "states_at_the_fermi_level_per_eV_per_atom_of_its_element": {"La 5d": 0.58, "La 4f": 0.081, "Co 3d": 0.75, "Ge 4s": 0.022, "Ge 4p": 0.22}}, "ground_state": {"method": "r²SCAN", "program": "our DFT code", "energy_above_hull_meV_per_atom": 34, "magnetic_order": "antiferromagnetic"}, "notes_on_the_results": {"notes": ["Within 1.5 eV of the Fermi level the density of states, per eV and atom and averaged over about 0.1 eV, is highest (1.11) at the lower end of that range. Within 1.5 eV of the Fermi level it is lowest (0.46) at +0.15 eV.", "The remaining notes are on the crystal's structure and ground state.", "A non-collinear magnetic order, of which none was calculated, is likely to be lower.", "In its magnetic order, a distortion strains the crystal by up to 0.3% and shifts atoms by up to 0.02 Å, which is averaged out in the structure that is given."]}, "run_times": {"this_property": ["Our DFT code, r²SCAN single point with density of states (18 atoms, 175 k-points, 972-point k-mesh for the density of states, spin-polarised): 5.3 min on 16 vCPUs (AMD EPYC)."]}}